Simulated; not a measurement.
{"formula": "Pd9SnSb2", "space_group": "P4/mmm", "property": "Bader charges", "method": {"name": "r²SCAN, with Bader's analysis of the density", "program": "our DFT code", "known_error": "In our tests on over 100 crystals, our DFT code's and VASP's mean charges of an element differed by 0.01 e in the median, and by about 0.3 e at most, in perchlorates, where our DFT code's match a calculation with all the electrons."}, "notes": ["Sites are numbered by element in the order of the structure's list, and are given only where an element's atoms differ by 0.05 e or more.", "A Bader charge is not an oxidation state: in a salt it's usually smaller, and in an alloy it also counts how the atoms share the space.", "Our own script averages the atoms' charges, and gives any maximum of the density on a bond between two like atoms of a non-metal or metalloid to those atoms.", "Electrons between the atoms, as in an electride, count as an atom's unless the density has a maximum there.", "The values leave out spin–orbit coupling."], "structure": {"cell": {"a": 4.018, "c": 12.024}, "sites": [["Pd", "1a", 0, 0, 0], ["Pd", "2e", 0, 0.5, 0.5], ["Pd", "2g", 0, 0, 0.3341], ["Pd", "4i", 0, 0.5, 0.1662], ["Sn", "1c", 0.5, 0.5, 0], ["Sb", "2h", 0.5, 0.5, 0.3322]], "relaxed_in": "r²SCAN", "starting_structure": "a calculated one from the Alexandria database"}, "values": {"mean_charges_e": {"Pd": -0.23, "Sn": 0.85, "Sb": 0.62}, "charges_of_unlike_sites_e": {"Pd1": -0.28, "Pd2": -0.2, "Pd3": -0.21, "Pd4": -0.25}, "mean_basin_volumes_Å3": {"Pd": 16.0, "Sn": 15.7, "Sb": 17.3}}, "ground_state": {"method": "r²SCAN", "program": "our DFT code", "energy_above_hull_meV_per_atom": 48, "magnetic_order": "none"}, "run_times": {"this_property": ["Our DFT code, r²SCAN single point with Bader charges (12 atoms, 432 k-points): 30 s on 4 vCPUs (AMD EPYC)."]}}